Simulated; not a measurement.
{"material": "amorphous SiO₂/largely crystalline HfO₂ with an oxide layer of 75% Ga and 25% Nb", "family": "dipole layers between amorphous silica and largely crystalline hafnia", "design": {"dopant": "Nb", "codopant": "Ga", "share": 75}, "added_cations_1e14_per_cm2": {"Ga": 5.44, "Nb": 1.81}, "method": "Learned potentials made this structure. NEP89 quenched the two films, and PET-MAD relaxed them, and then, with every mass set to 25 u, melted the middle of the stack at 5000 K, held it at 3200 K for 4.5 ps, cooled it to 1400 K in 9 ps and then to 100 K, and relaxed it. r²SCAN at 500 eV (PAW, Γ point, dipole correction) then relaxed it for up to 12 steps, towards 0.12 eV/Å. Atoms tagged 0 stayed where the potentials put them, and those tagged 2 moved as one body. The undoped stacks' and crystalline oxides' values were calculated beforehand in the DFT code, with the same PAW files. A threshold shift is the vacuum step of a blank, which is the same stack with a layer of HfO₂, less this stack's.", "check_against_measurements": "This method missed its check: for six elements, differences between mean shifts were 0.32 V off, where 0.25 was allowed and predicting no change gives 0.44. That supports a large change's direction, and not its size. The other quantities are unchecked. No measured shift was compared for Ga. No measured shift was compared for Nb.", "limits": "There is no silicon channel, gate metal or fixed charge, and the layer was put at the interface by hand. The potentials have no explicit long-range electrostatics. PET-MAD's energies favour large dipoles more than r²SCAN's do, so it probably exaggerates differences between layers. The slab's free faces can set its gap. The melt's height is fixed by an assumed volume for each oxide, which the added thickness mostly repeats.", "note": "This is one small glass. Its step scatters from glass to glass by 0.6 to 1.2 V, depending on the layer, so only the mean of many is a prediction. A state's shares are as the DFT code divides it among the atoms, and another division would give other shares.", "zero_of_the_shifts": "The blank only adds HfO₂ to HfO₂, which should shift nothing, yet its vacuum step lies 0.26 ± 0.05 V from that of the stack with no layer, for an unknown cause. So the zero of these shifts is unsure by about that much, and those from the blank were mostly more negative than the measured ones.", "threshold_shift_of_all_cells_V": {"mean": 0.107, "standard_error": 0.062, "cells": 126, "mean_from_the_stack_with_no_layer": 0.369}, "r2SCAN": {"vacuum_step_hafnia_less_silica_eV": -0.853, "slab_gap_eV": 4.235, "highest_filled_state_shares": {"Si": 0.0, "O": 0.95, "Hf": 0.03, "Ga": 0.02, "Nb": 0.0}, "lowest_empty_state_shares": {"Si": 0.09, "O": 0.56, "Hf": 0.05, "Ga": 0.23, "Nb": 0.07}, "threshold_shift_V": -1.064, "largest_force_left_eV_per_angstrom": 0.356, "dopants": {"Ga": {"effective_coordination_number": 3.95, "oxygen_bond_angstrom": 1.85, "share_of_its_oxygens_on_Si": 0.23, "share_of_its_oxygens_on_Hf": 0.64}, "Nb": {"effective_coordination_number": 4.22, "oxygen_bond_angstrom": 1.878, "share_of_its_oxygens_on_Si": 0.11, "share_of_its_oxygens_on_Hf": 0.56}}, "Si_O_Si_bridges": 45, "oxygens_on_one_Si": 6, "O_O_bonds": 0}, "structure_from_the_learned_potentials": {"cell_angstrom": [10.5, 10.5, 29.0], "elements": "Si Si O O Si O Si O O O O O Si O O O Si O O O O Si O O Si O O O O O Si O O O O O O Si O O Si O O O Si O O O O O O Si O Si O O O Si O Si Si O Si Si Si Si Si O Si O Si O O O O Hf O Hf O O Hf O O Hf Hf Hf O Hf Hf O Hf O O O O O O O O Hf Hf O O O Hf Hf O Hf O O O O O Hf O O Hf Hf O O O Hf O O O O O Hf O O O Hf Hf O O O O Hf Hf Hf O O O O O O O O O O Ga Ga Ga O Ga Nb O O O Ga O O Nb O O Ga", "tags": "1110110010101001010011110011100110001110111001110010000001111010000001102221222211111211211112222121222122122211211222111121112111222122112121211111111111111111111111", "positions_angstrom": [[10.128, 7.118, 13.083], [10.057, 4.496, 11.445], [9.325, 7.785, 10.074], [8.092, 8.083, 7.816], [0.205, 2.828, 9.133], [8.824, 7.928, 12.58], [3.524, 4.917, 7.841], [3.116, 3.634, 6.897], [1.937, 9.23, 10.189], [4.098, 6.416, 5.35], [4.239, 3.29, 11.453], [0.769, 2.7, 5.92], [2.254, 8.253, 14.051], [2.774, 8.664, 6.32], [2.64, 6.227, 7.482], [7.667, 1.475, 9.746], [5.498, 5.743, 5.982], [0.285, 4.222, 10.008], [1.29, 6.825, 5.394], [4.812, 10.078, 5.914], [4.486, 8.65, 10.543], [4.474, 4.749, 10.704], [0.052, 5.868, 12.143], [3.577, 0.663, 10.813], [6.309, 0.128, 6.108], [5.06, 5.32, 7.488], [5.884, 8.084, 12.821], [4.293, 6.137, 11.565], [3.458, 4.71, 9.442], [6.863, 2.955, 7.551], [2.055, 2.389, 6.877], [5.171, 2.033, 9.315], [3.271, 8.384, 12.783], [10.346, 6.828, 7.735], [1.585, 2.335, 8.435], [8.13, 5.674, 8.829], [2.168, 9.531, 14.981], [7.434, 0.714, 11.168], [5.979, 1.205, 11.7], [6.619, 6.899, 5.926], [10.13, 1.652, 11.83], [10.317, 1.683, 10.208], [7.055, 6.92, 10.836], [3.594, 10.123, 8.349], [2.75, 7.057, 6.089], [8.449, 4.636, 11.22], [6.019, 4.649, 10.201], [7.523, 9.604, 10.95], [6.418, 1.572, 5.349], [9.166, 7.465, 5.494], [8.621, 1.163, 12.157], [3.431, 10.082, 6.742], [10.021, 4.987, 5.983], [7.791, 7.989, 6.208], [2.642, 0.963, 6.379], [6.151, 4.342, 5.374], [6.517, 0.387, 7.693], [4.567, 7.751, 11.933], [0.85, 8.269, 13.008], [3.454, 9.771, 9.924], [4.718, 1.832, 10.865], [9.66, 3.036, 7.904], [7.404, 5.431, 10.265], [9.029, 7.041, 8.655], [10.364, 6.546, 6.124], [6.956, 3.012, 5.918], [6.589, 1.735, 8.578], [8.534, 3.008, 5.522], [9.867, 3.431, 6.329], [10.355, 3.179, 12.369], [8.101, 8.122, 11.141], [7.341, 9.453, 5.655], [5.931, 7.371, 23.645], [8.323, 9.12, 21.638], [3.123, 0.37, 23.593], [1.672, 6.744, 16.831], [5.602, 2.121, 21.834], [9.74, 0.367, 22.123], [5.93, 0.371, 23.646], [3.074, 9.122, 21.636], [8.266, 5.755, 19.535], [2.75, 2.013, 15.244], [4.901, 5.714, 18.162], [3.281, 2.055, 19.242], [0.427, 3.955, 18.361], [7.074, 9.12, 23.223], [2.774, 0.452, 18.056], [8.282, 1.998, 19.47], [4.489, 7.371, 22.119], [0.451, 4.994, 16.48], [3.317, 9.209, 19.356], [4.556, 2.706, 17.744], [4.638, 6.4, 14.409], [5.602, 5.62, 21.833], [3.073, 2.122, 21.636], [0.681, 0.367, 23.649], [3.073, 5.624, 21.636], [7.164, 3.864, 19.281], [8.371, 3.871, 23.597], [7.198, 8.967, 19.767], [1.826, 5.618, 23.224], [5.93, 3.872, 23.647], [0.351, 9.119, 21.836], [6.908, 0.748, 18.807], [7.076, 5.62, 23.224], [1.826, 2.118, 23.223], [9.351, 3.848, 14.99], [7.075, 2.119, 23.224], [0.681, 3.868, 23.651], [3.122, 3.87, 23.592], [6.8, 7.065, 19.761], [3.947, 7.348, 20.072], [8.323, 2.122, 21.639], [1.8, 0.54, 16.266], [1.948, 3.536, 19.588], [3.123, 7.371, 23.595], [9.738, 7.368, 22.124], [4.49, 3.871, 22.119], [4.208, 0.438, 20.087], [1.424, 8.987, 19.413], [2.179, 6.891, 14.84], [3.207, 5.548, 19.566], [0.351, 5.618, 21.837], [6.048, 8.212, 16.138], [9.313, 2.52, 17.825], [1.459, 5.838, 18.701], [0.35, 2.119, 21.839], [1.01, 3.35, 15.254], [4.39, 3.86, 19.998], [7.862, 0.577, 15.931], [0.682, 7.368, 23.648], [1.827, 9.117, 23.223], [9.739, 3.868, 22.124], [9.447, 7.424, 19.942], [8.372, 7.371, 23.598], [8.372, 0.369, 23.596], [9.392, 0.304, 19.957], [6.533, 10.171, 16.981], [4.49, 0.372, 22.121], [10.166, 9.035, 18.593], [5.601, 9.121, 21.833], [3.005, 4.982, 16.478], [8.323, 5.622, 21.639], [0.073, 0.009, 17.246], [9.608, 4.002, 19.969], [1.377, 2.635, 17.199], [5.002, 0.456, 16.092], [3.237, 7.866, 17.555], [0.688, 0.61, 12.446], [8.604, 5.519, 17.558], [5.069, 7.462, 17.552], [5.577, 4.035, 18.511], [9.412, 1.246, 16.444], [5.443, 9.015, 18.589], [4.48, 2.136, 15.911], [3.709, 4.881, 14.802], [10.003, 6.73, 14.608], [5.053, 3.59, 14.984], [0.092, 7.782, 17.126], [1.296, 9.623, 11.763], [8.111, 9.005, 18.073], [2.179, 4.272, 13.884], [8.974, 5.479, 15.687], [0.208, 1.504, 15.146], [7.43, 6.075, 14.857], [6.178, 7.351, 14.49]]}, "structure_after_r2SCAN": {"cell_angstrom": [10.5, 10.5, 29.0], "elements": "Si Si O O Si O Si O O O O O Si O O O Si O O O O Si O O Si O O O O O Si O O O O O O Si O O Si O O O Si O O O O O O Si O Si O O O Si O Si Si O Si Si Si Si Si O Si O Si O O O O Hf O Hf O O Hf O O Hf Hf Hf O Hf Hf O Hf O O O O O O O O Hf Hf O O O Hf Hf O Hf O O O O O Hf O O Hf Hf O O O Hf O O O O O Hf O O O Hf Hf O O O O Hf Hf Hf O O O O O O O O O O Ga Ga Ga O Ga Nb O O O Ga O O Nb O O Ga", "tags": "1110110010101001010011110011100110001110111001110010000001111010000001102221222211111211211112222121222122122211211222111121112111222122112121211111111111111111111111", "positions_angstrom": [[9.969, 6.947, 13.03], [9.938, 4.338, 11.43], [9.288, 7.786, 10.075], [8.092, 8.083, 7.816], [0.187, 2.748, 9.13], [8.703, 7.837, 12.58], [3.524, 4.917, 7.841], [3.116, 3.634, 6.897], [1.907, 9.245, 10.17], [4.098, 6.416, 5.35], [4.23, 3.298, 11.464], [0.769, 2.7, 5.92], [2.057, 7.987, 14.046], [2.774, 8.664, 6.32], [2.64, 6.227, 7.482], [7.652, 1.427, 9.748], [5.498, 5.743, 5.982], [0.234, 4.105, 10.033], [1.29, 6.825, 5.394], [4.812, 10.078, 5.914], [4.435, 8.689, 10.604], [4.41, 4.745, 10.674], [-0.089, 5.744, 12.047], [3.552, 0.693, 10.794], [6.309, 0.128, 6.108], [5.06, 5.32, 7.488], [5.598, 7.915, 13.008], [4.134, 6.162, 11.436], [3.4, 4.643, 9.415], [6.863, 2.955, 7.551], [2.055, 2.389, 6.877], [5.177, 2.045, 9.319], [3.045, 8.366, 12.754], [10.346, 6.828, 7.735], [1.585, 2.335, 8.435], [8.13, 5.674, 8.829], [1.807, 9.159, 15.068], [7.386, 0.638, 11.154], [5.961, 1.198, 11.698], [6.619, 6.899, 5.926], [10.12, 1.467, 11.778], [10.308, 1.558, 10.158], [7.007, 6.868, 10.848], [3.594, 10.123, 8.349], [2.75, 7.057, 6.089], [8.335, 4.488, 11.165], [5.94, 4.669, 10.136], [7.379, 9.524, 10.938], [6.418, 1.572, 5.349], [9.166, 7.465, 5.494], [8.626, 0.956, 12.122], [3.431, 10.082, 6.742], [10.021, 4.987, 5.983], [7.791, 7.989, 6.208], [2.642, 0.963, 6.379], [6.151, 4.342, 5.374], [6.517, 0.387, 7.693], [4.416, 7.718, 11.94], [0.709, 8.059, 12.973], [3.413, 9.796, 9.927], [4.706, 1.84, 10.866], [9.66, 3.036, 7.904], [7.353, 5.394, 10.238], [9.029, 7.041, 8.655], [10.364, 6.546, 6.124], [6.956, 3.012, 5.918], [6.589, 1.735, 8.578], [8.534, 3.008, 5.522], [9.867, 3.431, 6.329], [10.223, 3.008, 12.353], [8.043, 8.078, 11.127], [7.341, 9.453, 5.655], [5.336, 6.8, 23.625], [7.728, 8.549, 21.618], [2.528, -0.201, 23.572], [1.437, 6.264, 16.684], [5.007, 1.55, 21.814], [9.145, -0.204, 22.103], [5.335, -0.2, 23.625], [2.478, 8.551, 21.616], [7.767, 5.065, 19.469], [2.263, 1.56, 15.15], [4.264, 5.062, 18.208], [2.68, 1.502, 19.283], [-0.116, 3.491, 18.206], [6.479, 8.549, 23.202], [2.116, -0.046, 18.087], [7.823, 1.427, 19.408], [3.894, 6.8, 22.098], [0.252, 4.541, 16.286], [2.772, 8.648, 19.331], [3.942, 2.119, 17.734], [4.636, 5.63, 14.051], [5.007, 5.049, 21.813], [2.478, 1.551, 21.616], [0.086, -0.204, 23.628], [2.478, 5.053, 21.616], [6.63, 3.327, 19.164], [7.776, 3.301, 23.577], [6.842, 8.271, 19.689], [1.231, 5.047, 23.203], [5.335, 3.301, 23.627], [-0.244, 8.548, 21.815], [6.404, 0.34, 18.665], [6.481, 5.049, 23.203], [1.231, 1.547, 23.203], [8.982, 3.702, 14.853], [6.48, 1.549, 23.204], [0.086, 3.298, 23.631], [2.526, 3.3, 23.571], [6.262, 6.388, 19.201], [3.443, 6.779, 20.049], [7.728, 1.551, 21.619], [1.258, 0.173, 16.269], [1.364, 3.038, 19.518], [2.528, 6.8, 23.574], [9.143, 6.797, 22.103], [3.895, 3.301, 22.099], [3.617, -0.115, 20.071], [0.871, 8.346, 19.334], [2.172, 6.577, 14.722], [2.649, 4.955, 19.558], [-0.244, 5.048, 21.816], [5.448, 7.661, 16.269], [8.826, 1.945, 17.747], [1.038, 5.325, 18.528], [-0.245, 1.548, 21.818], [0.586, 2.918, 15.044], [3.834, 3.241, 20.006], [7.286, 0.035, 15.861], [0.087, 6.797, 23.628], [1.232, 8.546, 23.202], [9.144, 3.297, 22.104], [8.718, 6.943, 19.89], [7.777, 6.8, 23.578], [7.777, -0.202, 23.576], [8.835, -0.284, 19.921], [5.973, 9.654, 16.986], [3.895, -0.199, 22.1], [9.688, 8.435, 18.37], [5.006, 8.55, 21.812], [2.763, 4.612, 16.288], [7.728, 5.052, 21.618], [-0.482, -0.552, 17.087], [9.077, 3.398, 19.937], [0.848, 2.199, 17.05], [4.401, -0.119, 16.107], [2.875, 7.358, 17.591], [0.716, 0.474, 12.396], [8.603, 4.851, 17.658], [4.749, 6.846, 17.86], [4.988, 3.408, 18.499], [8.845, 0.737, 16.301], [5.012, 8.552, 18.716], [3.968, 1.58, 15.893], [3.467, 4.335, 14.642], [9.896, 6.426, 14.508], [4.694, 2.957, 14.982], [-0.36, 7.096, 16.971], [1.392, 9.436, 11.843], [7.647, 8.532, 17.969], [1.878, 3.838, 13.762], [8.849, 5.286, 15.722], [-0.337, 1.102, 15.053], [7.289, 6.017, 15.095], [5.783, 6.954, 14.597]]}, "run_times": ["melt and quench of 2 cells with the learned potential PET-MAD, 64 runs (166 atoms): 2,062 to 4,913 s each on 4 vCPUs (AMD EPYC, Intel Xeon).", "r²SCAN relaxation, 128 runs (166 atoms): 105 to 1,262 s each on 16 vCPUs (AMD EPYC, Intel Xeon).", "HSE06 single point, 4 runs (166 atoms): 441 to 734 s each on 16 vCPUs (AMD EPYC)."]}